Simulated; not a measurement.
{"formula": "SrPdWO6", "space_group": "P312", "property": "surface energy and band edges", "of": {"face": "(1 0 -1 1)", "terminations": ["half a plane of O, with 2 O at 1.22 Å beneath it as cut", "half a plane of O, with O at 0.15 Å and W at 0.57 Å beneath it as cut"]}, "method": {"name": "r²SCAN on a slab", "program": "dft"}, "notes": ["The cut leaves half of one plane on each side, and a face that ends in a whole plane can have very different values.", "The cut breaks 4.1 Pd–O (2.00 Å), 4.1 Sr–O (2.53 Å) and 4.1 W–O (1.92 Å) bonds per nm², for the two new faces together.", "The slab's two sides differ, so its energy and stress are their means, and any pair of numbers is in the order of the terminations.", "The slab is bare and stoichiometric. A learned potential (PET-OMat) chose its cut.", "The values leave out spin–orbit coupling.", "The remaining notes are on the crystal's structure and ground state.", "In our tests on compounds of Rh, Ir, Pd, Pt or Au with oxygen or a halogen, the gap in r²SCAN was typically 30 to 50% narrower than HSE06's, which may itself be too wide."], "caution": "Some of these results are doubtful; see the notes after them.", "values": {"mean_surface_energy_J_per_m2": null, "ionisation_energy_eV": null, "electron_affinity_eV": null}, "structure": {"cell": {"a": 5.215, "c": 5.342}, "sites": [["Sr", "1a", 0, 0, 0], ["Pd", "1d", "1/3", "2/3", 0.5], ["W", "1f", "2/3", "1/3", 0.5], ["O", "6l", 0.3824, 0.0112, 0.702]], "relaxed_in": "r²SCAN", "starting_structure": "a calculated one from the Alexandria database", "slab": {"atoms": 90, "thickness_A": 17.2, "surface_cell": {"a": 5.22, "b": 13.99, "gamma": 90.0}}}, "ground_state": {"method": "r²SCAN", "program": "dft", "energy_above_hull_meV_per_atom": 86, "magnetic_order": "none"}, "notes_on_the_results": {"notes": ["As cut, the slab has an electric field inside, from a polar cut or from charge that passes between its sides, and it wasn't relaxed. Another termination of this face needn't have one. Such a field tilts a slab's levels, and makes its energy depend on its thickness. So its figures are unreliable, and none is given as a value."], "on_the_method": {"known_error": "None applies, since it gives no value."}}, "run_times": {"this_property": ["The learned potential PET-OMat, first guess at the structure, which DFT may not use (9 atoms): 6 s on 4 vCPUs (AMD EPYC).", "The learned potential PET-OMat, screening and relaxations of candidate slabs, 5 runs (at most 128 atoms): from 82 s (1 face) to 6.5 min (13 faces) on 16 vCPUs, summing to 13 min.", "r²SCAN single point, 20 runs: from 26 s (54 atoms, 12 k-points, cell with vacuum) to 8.0 min (90 atoms, 44 k-points, cell with vacuum) on 16 vCPUs, summing to 34 min.", "r²SCAN single point, 7 runs: from 19 s (9 atoms, 84 k-points) to 66 s (36 atoms, 6 k-points, cell with vacuum) on 4 vCPUs (Intel Xeon), summing to 4.6 min.", "r²SCAN relaxation in a fixed cell, 8 runs (cell with vacuum): from 37 s (36 atoms, 6 k-points, 8 steps) to 2.0 min (72 atoms, 8 k-points, 8 steps) on 16 vCPUs, summing to 10 min.", "r²SCAN single point with band energies, 4 runs (cell with vacuum): from 2.5 min (81 atoms, 16 k-points, bands at 14 k-points) to 2.7 min (72 atoms, 12 k-points, bands at 18 k-points) on 16 vCPUs (Intel Xeon), summing to 10 min.", "r²SCAN single point with band energies, 2 runs (9 atoms, bands at 1 k-point): 10 s (4×4×4 k-mesh) and 11 s (81 k-points) on 4 vCPUs (Intel Xeon).", "HSE06 single point with band energies (9 atoms, 81 k-points, bands at 2 k-points): 24 s on 16 vCPUs (Intel Xeon).", "HSE06 single point, 4 runs (6 k-points, cell with vacuum): from 1.7 min (36 atoms) to 4.7 min (54 atoms) on 16 vCPUs (Intel Xeon), summing to 13 min.", "Together these used 22 vCPU-hours.", "These runs were for 7 cuts of its faces together."]}}